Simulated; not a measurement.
{"fragment": "CHOH", "formula": "CH2O", "covered_by": "CO*, 10 in the cell, or 9.1 a nm²", "face": "Ir(211)", "about": "Part of a network of reactions for the thermal atomic layer deposition of Ir on itself. The slab was cut from the crystal at rev-vdW-DF2's lattice (a = 3.859 Å), and is 8.5 Å thick, with its lowest 50% of atoms held. It has (111) terraces three atoms wide, between (100) steps. In rev-vdW-DF2's tests of this slab with Cl, CO and an adatom, a finer k-mesh than the energies' moved an energy of adsorption by up to 0.008 eV (0.4%), a wider cell (where the site was the same) by 0.009 eV (0.5%), and more held layers by 0.02 eV (1.2%), where the percentages are of those energies' mean size.", "method": "Plane-wave PAW DFT in our DFT code. rev-vdW-DF2 made the structures and vibrations, from starts that learned potentials proposed, and r²SCAN+rVV10, optB88-vdW and RPBE are single points on those structures. optB88-vdW is close kin to rev-vdW-DF2, so their agreement shows little. RPBE has no dispersion, so it binds large fragments too weakly, to the slab and to each other. A star marks what is adsorbed. Energies are electronic, with no zero-point energy unless they say so. PET-MAD ran with D3 dispersion. The slab is Ir72, with its lowest 36 atoms held, in a cell of 1.09 nm² by 25 Å, with a dipole correction. Its k-mesh is 2×2 shifted for structures and 3×3 shifted for energies, which are extrapolated from a Gaussian smearing of 0.2 eV. Each energy had a search for lower electronic states. rev-vdW-DF2's also tested for a magnet, and the other methods have spin only where it found one. In a bond or a structure the slab's atoms are marked (s) and the layer's (l), and z is from the slab's highest atom under the layer alone. Atoms count as bonded within 1.22 times the sum of their covalent radii plus 0.1 Å, and hollows of different stacking aren't told apart. Wavenumbers are with the slab held still, so by the reduced mass the stretch of a bond to one of its atoms is too low, by up to about half where that atom is much the lighter. The layer is held still too, so the stretch of a heavy atom's bond to one of its light atoms can be several times too low. The layer's copies are spectators, and whatever the equation names is added to them. Every structure has that same count, which stay whole on the slab but are arranged anew, and its energy is taken against the layer alone, as its own search arranged it, which needn't be the lowest way. What is added can squeeze the spectators into the rest of a small cell, which can cost more than on a wide face at this coverage. Only a metal atom that is added, bare or in a complex, may bond to spectators, and not if one of its ligands is their like. Any other bond to one counts as another species, and so as another step. Whether such a layer would form, or last at a process's temperature, isn't tested here.", "the_layer_alone_in_rev-vdW-DF2": {"copies_by_their_bonds": {"C to 1 Ir": 10}}, "known_errors": ["Against 9 binding energies of H, O and small molecules on Ru, Rh and Ir, derived from measurements, the mean absolute error was 0.33 eV (29% of the mean size) in rev-vdW-DF2, 0.49 (43%) in r²SCAN+rVV10, 0.33 (29%) in optB88-vdW and 0.29 (25%) in RPBE. In rev-vdW-DF2, all of them were too strong. RPBE's error is mostly that of NH₃ and two alkanes, which it binds too weakly or not at all. In rev-vdW-DF2, 7 differences between them of over 0.2 eV (0.61 on average) were 25% off, and 100% had the right sign. So rev-vdW-DF2 missed our pass mark (0.2 eV and 25%, with differences under 50% off and 85% right in sign). Trends between faces are barely tested. No measured case had a halogen, a precursor or a large ligand, or was on Mo or a compound.", "That check is of clean faces. Among spectators only two values were checked, water's binding among O on Ru and CO's barrier to burning among O on Rh (with 0.44 of a layer, against the measured 0.5), and the mean absolute error was 0.18 eV (20% of the mean size) in rev-vdW-DF2, 0.33 (37%) in r²SCAN+rVV10, 0.18 (21%) in optB88-vdW and 0.27 (30%) in RPBE. These are too few for a pass.", "A lower arrangement may exist. A fragment that is no step's reactant has seldom had such a start.", "Of 161 random states and tops on covered faces, a search twice as long from another seed found one lower by over 0.1 eV for 29 (18%), by 1.12 eV at most, and only a higher one for 25. It found one for 1 of the 2 that had none.", "In 14 random cases with no spin in the narrower cells, VASP's r²SCAN+rVV10 gave the saddles' heights over their two ends within 0.008 eV of this program's on average (1.0% of their mean size), and 0.04 eV at worst."], "search": "The learned potential PET-MAD relaxed 68 starts, and then 32 changes to the lowest. Some were set aside, as it bonded to a spectator (1 start). Another learned potential relaxed the lowest again. DFT relaxed 5 of the proposed structures.", "reaction": "CH4(g) + H2O(g) → CHOH* + 2 H2(g)", "its_energy_eV": {"covered": {"rev-vdW-DF2": 1.34, "r²SCAN+rVV10": 1.34, "optB88-vdW": 1.32, "RPBE": 2.44, "range": "1.12 eV, 70% of their mean size (0.02 eV without RPBE)", "signs": "agree"}, "clean": {"rev-vdW-DF2": 0.45, "r²SCAN+rVV10": 0.47, "optB88-vdW": 0.47, "RPBE": 1.1}}, "rise_from_the_clean_face_eV": {"rev-vdW-DF2": 0.89, "r²SCAN+rVV10": 0.87, "optB88-vdW": 0.85, "RPBE": 1.35, "range": "0.50 eV, 51% of their mean size (0.04 eV without RPBE)", "signs": "agree"}, "in_rev-vdW-DF2": {"bonded": "C to 1 Ir", "bonded_on_the_clean_face": "C to 2 Ir", "bonds_to_the_slab_Å": {"C1–Ir(s)": [1.93]}, "own_bonds_Å": {"C1–H2": 1.1, "C1–O3": 1.3, "O3–H4": 1.01}, "bader_charge_e": 0.13, "bader_charges_e": {"C1": 0.58, "H2": 0.09, "O3": -1.08, "H4": 0.54}, "work_function_eV": {"the_layer_alone": 6.43, "with_it": 6.34}, "wavenumbers_cm-1": "99 158 238 331 599 710 956 1180 1307 1368 2888 2994", "to_the_nearest_spectators_Å": ["H4–C(l) 2.62", "H2–C(l) 2.70", "H2–C(l) 2.86"], "structure_Å": "C1 0.00 0.00 1.23; H2 0.20 0.72 2.04; O3 -0.21 -1.18 1.75; H4 -0.43 -1.85 1.03; Ir(s) 0.02 0.56 -0.62; C(l) -1.95 -3.83 1.85; C(l) 0.42 3.41 1.85; C(l) 2.79 1.90 1.79"}, "run_times": ["a search for a fragment's layers with the learned potential PET-MAD (116 atoms): 2,679 s on 16 vCPUs (AMD EPYC).", "anneals by molecular dynamics, and relaxations with a learned potential, and not DFT (92 atoms): 145 s on one shared H100.", "relaxations with a learned potential, and not DFT, 2 runs (92 to 96 atoms): 2 s each on one shared H100.", "rev-vdW-DF2 relaxation of a slab in our DFT code, 10 runs (92 to 96 atoms): 121 to 552 s each on 16 vCPUs (AMD EPYC, Intel Xeon).", "rev-vdW-DF2 single point on a slab in our DFT code, with a search for lower electronic states, 4 runs (92 to 96 atoms): 45 to 782 s each on 16 vCPUs (AMD EPYC, Intel Xeon).", "a search for a fragment's poses with the learned potential PET-MAD (76 atoms): 165 s on 16 vCPUs (AMD EPYC).", "a search for a fragment's poses among spectators with the learned potential PET-MAD (96 atoms): 407 s on 16 vCPUs (AMD EPYC).", "r²SCAN+rVV10 single point on a slab in our DFT code, with a search for lower electronic states, 2 runs (92 to 96 atoms): 243 to 245 s each on 16 vCPUs (AMD EPYC).", "optB88-vdW single point on a slab in our DFT code, with a search for lower electronic states, 2 runs (92 to 96 atoms): 72 to 83 s each on 16 vCPUs (AMD EPYC, Intel Xeon).", "RPBE single point on a slab in our DFT code, with a search for lower electronic states, 2 runs (92 to 96 atoms): 74 to 161 s each on 16 vCPUs (AMD EPYC, Intel Xeon).", "rev-vdW-DF2 force constants of an adsorbate by finite differences in our DFT code (96 atoms): 688 s on 16 vCPUs (Intel Xeon)."]}